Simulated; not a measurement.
{"formula": "KAcCr2O8", "space_group": "P-3m1", "property": "electric field gradients and quadrupole couplings", "method": {"name": "r²SCAN", "program": "dft", "known_error": "In our tests on 74 crystals, 83 quadrupole couplings of various elements lay typically 10% from the measured ones, and within 25% four times in five, though small ones can be far off."}, "notes": ["The gradients are for atoms at rest. Vzz is the tensor's principal value of largest size. A coupling is the size of eQVzz/h, for the isotope's tabulated quadrupole moment Q (Stone, IAEA, INDC(NDS)-0833, 2021). A site's number counts its element's sites in the structure's order.", "We haven't compared a gradient at Ac with measurement, so the known error doesn't cover it.", "The values leave out spin–orbit coupling.", "The remaining notes are on the crystal's structure and ground state.", "In a chromate or an alkali metal's vanadate, the gap in r²SCAN can be too wide, as four were by 15 to 23% in our tests."], "values": {"sites": {"K": {"Vzz_1e21_V_per_m2": -1.49, "asymmetry": 0.0, "Vzz_axis": "along c", "isotope": "39K", "quadrupole_coupling_size_MHz": 2.17, "highest_NQR_line_MHz": 1.09}, "Cr": {"Vzz_1e21_V_per_m2": -0.95, "asymmetry": 0.0, "isotope": "53Cr", "quadrupole_coupling_size_MHz": 3.44, "highest_NQR_line_MHz": 1.72}, "Ac": {"Vzz_1e21_V_per_m2": -39.1, "asymmetry": 0.0}, "O1": {"Vzz_1e21_V_per_m2": 1.9, "asymmetry": 0.0, "isotope": "17O", "quadrupole_coupling_size_MHz": 1.18, "highest_NQR_line_MHz": 0.354}, "O2": {"Vzz_1e21_V_per_m2": 3.94, "asymmetry": 0.5, "isotope": "17O", "quadrupole_coupling_size_MHz": 2.44, "highest_NQR_line_MHz": 0.7}}}, "structure": {"cell": {"a": 5.882, "c": 7.774}, "sites": [["K", "1a", 0, 0, 0], ["Cr", "2d", "1/3", "2/3", 0.2146], ["Ac", "1b", 0, 0, 0.5], ["O", "2d", "1/3", "2/3", 0.0099], ["O", "6i", 0.1801, 0.8199, 0.2863]], "relaxed_in": "r²SCAN", "starting_structure": "a calculated one from the Alexandria database"}, "ground_state": {"method": "r²SCAN", "program": "dft", "energy_above_hull_meV_per_atom": 30, "magnetic_order": "none"}, "run_times": {"this_property": ["r²SCAN single point with electric field gradients (12 atoms, 240 k-points): 29 s on 4 vCPUs (Intel Xeon)."]}}